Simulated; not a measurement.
{"formula": "C13H11FO4", "space_group": "P-1", "property": "effective masses", "method": {"name": "r²SCAN+rVV10 without spin–orbit coupling or phonons, as the bare bands' conductivity masses, averaged over each edge's carriers at 300 K", "program": "The DFT code and BoltzTraP2 26.3.1"}, "notes": ["A carrier's mass is the harmonic mean over directions.", "The distance to the next band is the least at one k-point, among the states within 0.1 eV of the edge.", "A density-of-states mass gives the effective density of states at 300 K, and can lie under the conductivity mass where a band isn't parabolic.", "Values are capped at 50 mₑ. A heavier mass is only rough, and the interpolation's noise can make it far too light.", "Coordinates of k are in the reciprocal axes of the conventional cell.", "The remaining notes are on the crystal's structure and ground state.", "In a crystal of molecules, the gap in r²SCAN+rVV10 was typically 35 to 45% narrower than by G₀W₀ in our tests."], "caution": "Some of these results are doubtful; see the notes after them.", "structure": {"cell": {"a": 5.743, "b": 7.492, "c": 13.391, "alpha": 104.03, "beta": 96.28, "gamma": 100.72}, "sites": [["C", "2i", 0.0121, 0.2463, 0.1297], ["C", "2i", 0.0306, 0.2527, 0.4331], ["C", "2i", 0.0725, 0.9369, 0.349], ["C", "2i", 0.1479, 0.0879, 0.7143], ["C", "2i", 0.156, 0.1104, 0.4248], ["C", "2i", 0.1899, 0.7786, 0.6305], ["C", "2i", 0.21, 0.7935, 0.3468], ["C", "2i", 0.211, 0.6658, 0.1561], ["C", "2i", 0.2815, 0.9512, 0.7044], ["C", "2i", 0.2568, 0.3448, 0.1173], ["C", "2i", 0.2546, 0.6632, 0.2661], ["C", "2i", 0.3677, 0.2272, 0.0362], ["C", "2i", 0.4038, 0.535, 0.2931], ["H", "2i", 0.0655, 0.6635, 0.8123], ["H", "2i", 0.029, 0.1199, 0.1539], ["H", "2i", 0.105, 0.7931, 0.9454], ["H", "2i", 0.1055, 0.3859, 0.4908], ["H", "2i", 0.2487, 0.188, 0.9616], ["H", "2i", 0.2929, 0.6698, 0.6233], ["H", "2i", 0.2942, 0.791, 0.4231], ["H", "2i", 0.3235, 0.1339, 0.477], ["H", "2i", 0.3894, 0.1, 0.0588], ["H", "2i", 0.4524, 0.9785, 0.7549], ["H", "2i", 0.4589, 0.6929, 0.9708], ["O", "2i", 0.1731, 0.8006, 0.1272], ["O", "2i", 0.2426, 0.5139, 0.0858], ["O", "2i", 0.4223, 0.391, 0.2142], ["O", "2i", 0.4861, 0.4427, 0.6207], ["F", "2i", 0.2395, 0.255, 0.7851]], "relaxed_in": "r²SCAN+rVV10", "starting_structure": "a measured one from the Crystallography Open Database"}, "values": {"electron_mass_mₑ": 9.9, "electron_masses_by_direction_mₑ": {"at 7° from [1−10]": 4.0, "at 9° from [110]": 20, "normal to the ab plane": "over 50"}, "electron_density_of_states_mass_mₑ": 7.1, "effective_density_of_conduction_states_at_300_K_per_cm3": 4.7e+20, "conduction_bottom_at": "Γ", "distance_to_the_next_conduction_band_eV": 0.04, "hole_mass_mₑ": 47, "hole_masses_by_direction_mₑ": {"at 22° from a": 24, "at 10° from [110]": "over 50", "at 9° from the normal to the ab plane": "over 50"}, "hole_density_of_states_mass_mₑ": 20, "effective_density_of_valence_states_at_300_K_per_cm3": 2.3e+21, "valence_top_at": "near k = (0.29, 0.45, −0.22)", "distance_to_the_next_valence_band_eV": 0.01}, "ground_state": {"method": "r²SCAN+rVV10", "program": "dft", "energy_above_hull_meV_per_atom": 239, "magnetic_order": "none"}, "notes_on_the_results": {"notes": ["Electrons, whose edge lies at Γ: 3.98 mₑ at 7° from [1−10], 20.1 at 9° from [110] and 310 normal to the ab plane, with a harmonic mean of 9.87. Their density-of-states mass, with all bands and valleys, is 7.07 mₑ. At the edge's own wavevector, the next band lies 0.09 eV higher. Among the states within 0.1 eV of the edge, that vertical distance falls to about 0.04 eV.", "Holes, whose edge lies at a point near k = (0.29, 0.45, −0.22): 24.0 mₑ at 22° from a, 80 at 10° from [110] and 99 at 9° from the normal to the ab plane, with a harmonic mean of 46.7. Their density-of-states mass, with all bands and valleys, is 20.1 mₑ. At the edge's own wavevector, the next band lies 0.07 eV lower. Among the states within 0.1 eV of the edge, that vertical distance falls to about 0.01 eV.", "HSE06 puts the valence top at Γ, so the holes' masses may differ from these.", "The remaining notes are on the crystal's structure and ground state.", "Its volume ends 8% smaller than in the measured structure from which it began. The calculation leaves out thermal and zero-point expansion."], "on_the_method": {"known_error": "We have no test on crystals of molecules or on bands as narrow as its electrons' and holes', whose masses depend strongly on the functional, and whose real carriers often hop as small polarons."}}, "run_times": {"this_property": ["r²SCAN+rVV10 single point with band energies, 5 runs (58 atoms, 24 k-points): from 5 s (bands at 1 k-point) to 79 s (bands at 320 k-points) on 16 vCPUs, summing to 3.9 min.", "BoltzTraP2, band interpolation and Boltzmann transport (58 atoms, 7 bands, 238 irreducible k-points): 4 s on 4 vCPUs (AMD EPYC).", "Together these used 63 vCPU-minutes."]}}